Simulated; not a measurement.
{"formula": "Co2Sn3Se3", "space_group": "R-3", "property": "electric field gradients and quadrupole couplings", "method": {"name": "r²SCAN", "program": "dft", "known_error": "In our tests on 74 crystals, 83 quadrupole couplings of various elements lay typically 10% from the measured ones, and within 25% four times in five, though small ones can be far off."}, "notes": ["The gradients are for atoms at rest. Vzz is the tensor's principal value of largest size. A coupling is the size of eQVzz/h, for the isotope's tabulated quadrupole moment Q (Stone, IAEA, INDC(NDS)-0833, 2021). A site's number counts its element's sites in the structure's order.", "Spin–orbit coupling is left out, which can move the gradients at and beside Sn. In our tests it moved some heavy elements' by next to nothing, and Bi's in Bi₂Se₃ by over half."], "values": {"sites": {"Co1": {"Vzz_1e21_V_per_m2": -1.54, "asymmetry": 0.0, "Vzz_axis": "along c", "isotope": "59Co", "quadrupole_coupling_size_MHz": 15.7, "highest_NQR_line_MHz": 3.36}, "Co2": {"Vzz_1e21_V_per_m2": 1.93, "asymmetry": 0.58, "Vzz_axis": "at 62° to its shortest bond (to Se)", "isotope": "59Co", "quadrupole_coupling_size_MHz": 19.6, "highest_NQR_line_MHz": 4.06}, "Sn1": {"Vzz_1e21_V_per_m2": -33.5, "asymmetry": 0.5}, "Sn2": {"Vzz_1e21_V_per_m2": -33.4, "asymmetry": 0.47}, "Se1": {"Vzz_1e21_V_per_m2": -5.64, "asymmetry": 0.67}, "Se2": {"Vzz_1e21_V_per_m2": 3.67, "asymmetry": 0.55}}}, "structure": {"cell": {"a": 12.355, "c": 15.078}, "sites": [["Co", "6c", 0, 0, 0.243], ["Co", "18f", 0.0005, 0.4973, 0.7583], ["Sn", "18f", 0.0044, 0.838, 0.3396], ["Sn", "18f", 0.057, 0.2705, 0.9429], ["Se", "18f", 0.0116, 0.8372, 0.834], ["Se", "18f", 0.0553, 0.4496, 0.1043]], "relaxed_in": "r²SCAN", "starting_structure": "a calculated one from the Materials Project"}, "ground_state": {"method": "r²SCAN", "program": "dft", "energy_above_hull_meV_per_atom": 0, "magnetic_order": "none"}, "notes_on_the_results": {"notes": ["By Löwdin's projections, Co1's d orbitals hold 8.01 electrons, and dxy + dx²−y² − (dxz + dyz)/2 − dz² is −0.06, with z along the axis of Vzz; Co2's d orbitals hold 8.01 electrons, and dxy + dx²−y² − (dxz + dyz)/2 − dz² is +0.07, with z along the axis of Vzz. These counts move charge from anions to cations, so they compare only between sites with like neighbours, and to about 0.03 electron. A positive imbalance makes Vzz more positive, but uneven p orbitals, which aren't counted, often outweigh it.", "The remaining notes are on the crystal's structure and ground state.", "At its size, the gap in r²SCAN is typically 20 to 40% too narrow, by our tests, and can be under half the real one."]}, "run_times": {"this_property": ["r²SCAN single point with electric field gradients (32 atoms, 54 k-points): 35 s on 16 vCPUs (AMD EPYC).", "r²SCAN single point (32 atoms, 54 k-points): 25 s on 16 vCPUs (AMD EPYC).", "Together these used 16 vCPU-minutes."]}}